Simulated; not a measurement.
{"formula": "HoIr2", "space_group": "Fd-3m", "property": "relaxed structure and ground state", "method": {"name": "PBE", "program": "our DFT code", "in_general": "The crystal is relaxed with density functional theory in our DFT code, a plane-wave PAW code, using PBE, a GGA functional, with spin. DFT starts from a learned potential's guess (PET-MAD or PET-OMat) where that lies near the starting structure, and from the starting structure too where the guess goes far. A few collinear magnetic orders are tried wherever a moment survives, and the relaxation keeps the starting symmetry unless such an order lowers it. All this is at 0 K, for perfectly ordered crystals, without zero-point energy, spin–orbit coupling, a Hubbard U or long-range dispersion forces.", "caveats": ["Holding 4f in the core can leave false steps in formation energy against La and Lu, which keep it in the valence. We haven't measured them in PBE. A frozen 4f shell overstates the lanthanides' contraction. In our r²SCAN tests against measured cells, insulators' volumes were typically 2% too large with Pr or Nd and 1 to 2% too small with Dy to Tm, against 0.5% too large with Y, La or Lu.", "Our PAW files hold the 4f electrons of Ho in the core, as those of a trivalent ion, so its 4f moments and levels are left out unless a method treats that shell by name."]}, "notes": ["Ho is calculated as trivalent, with its 4f electrons held in the core, so their moment and levels are left out. Its PAW file is pslibrary's, regenerated by Quantum ESPRESSO 7.5's atomic code with an added f projector that was set by agreement with VASP.", "Holding 4f in the core can leave false steps in formation energy against La and Lu, which keep it in the valence. We haven't measured them in PBE. A frozen 4f shell overstates the lanthanides' contraction. In our r²SCAN tests against measured cells, insulators' volumes were typically 2% too large with Pr or Nd and 1 to 2% too small with Dy to Tm, against 0.5% too large with Y, La or Lu."], "values": {"volume_Å3_per_atom": 17.99, "density_g_per_cm3": 16.91, "formation_energy_eV_per_atom": -0.815, "band_gap_eV": 0.0, "magnetic_order_without_4f_moments": "none"}, "structure": {"origin_choice": 2, "cell": {"a": 7.558}, "sites": [["Ho", "8a", 0.125, 0.125, 0.125], ["Ir", "16d", 0.5, 0.5, 0.5]], "relaxed_in": "PBE", "starting_structure": "a measured one from the Crystallography Open Database", "before_relaxation": {"space_group": "Fd-3m", "origin_choice": 2, "cell": {"a": 7.503}, "sites": [["Ho", "8a", 0.125, 0.125, 0.125], ["Ir", "16d", 0.5, 0.5, 0.5]]}}, "measured": ["Measured at an unlisted temperature: a = 7.503 Å (Felcher and Koehler, Physical Review 131, 1518, 1963; COD 1523599). The relaxed volume is 2.2% larger."], "notes_on_the_results": {"notes": ["Relaxed HoIr₂: space group Fd-3m, 6 atoms in the primitive cell, 17.99 Å³ per atom, 16.91 g/cm³", "Neighbours: Ho has 12 Ir at 3.13 Å and 4 Ho at 3.27 Å. Ir has 6 Ir at 2.67 Å and 6 Ho at 3.13 Å [icosahedron].", "Formation energy: −0.815 eV per atom, from hcp Ho (space group P6_3/mmc) and fcc Ir (space group Fm-3m).", "Magnetism: no moments. No lower state came from starting with parallel spins. Ho's 4f moment is left out, since its 4f electrons are held in the core.", "Band gap (PBE): none, so it is a metal. The density of states at the Fermi level, averaged over about 0.1 eV, is 0.56 per eV per atom."]}, "run_times": {"this_calculation": ["Our DFT code, PBE single point, 5 runs (6 atoms): from 2 s (7×7×7 k-mesh, light settings) to 7 s (7×7×7 k-mesh, spin-polarised, light settings) on 4 vCPUs, summing to 21 s.", "Our DFT code, PBE relaxation (6 atoms, 7×7×7 k-mesh, 5 steps): 14 s on 4 vCPUs (Intel Xeon).", "Our DFT code, PBE single point with band energies (6 atoms, 432 k-points, bands at 72 k-points): 9 s on 4 vCPUs (Intel Xeon).", "Together these used 2.9 vCPU-minutes."]}}